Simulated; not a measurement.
{"film": "amorphous In–Ga–Zn oxide (In:Ga:Zn = 4:1:1)", "defect": "an oxygen vacancy", "method": "Plane-wave PAW DFT in VASP 6.6.1, with the potentials In_d, Ga_d_GW, Zn, O and H, at 450 eV, in a periodic amorphous cell of about 72 metal atoms, made self-consistent at the one k-point (¼, ¼, ¼). Each run begins with a rough one in PBEsol, which in a charged cell gives a BRMIX warning, as it starts from neutral atoms. Every run is a single point at a structure that r²SCAN relaxed in our DFT code, in a cell that a learned potential had quenched. A defect's structure is a minimum from a search about one site. It needn't be the lowest there, nor its charge the stable one. The cell has one defect for about 100 O, and a uniform background cancels any charge. Its O are matched to the perfect film's by the least movement, which also names any vacant site, and a distance from the defect is from the nearest of that site and its H. The O K edge is the absorption of X-rays by one O's 1s electron, in the dipole approximation, as the mean of three polarisations. The cell is made self-consistent, without spin, with a whole 1s electron or half of one taken from that O and from the cell, in the meta-GGA r²SCAN or LAK. With that density held, the empty levels are found at four special k-points. A line's energy is its level, plus the cost in total energy of the whole hole in the same functional, plus one constant for each method, which puts crystalline ZnO's highest peak at 537.6 eV, the median of seven published spectra, which span 1.1 eV. Lines are Gaussians, 1 eV wide at half height, and there are no vibrations or excitations of a second electron. Everything is for 528 to 548 eV. The edge is where the cross-section first reaches 0.25 Mb, the mean energy is weighted by it, and a peak is a maximum that stands out by 3% of the highest. An initial-state shift is the depth of r²SCAN's 1s level with no hole, less the mean in the perfect cell. For that, the levels of the half of the atoms that lie furthest from the defect are aligned with the perfect cell's. The O is the hydroxyl's, or at a vacancy the one within 4 Å whose level the vacancy changes most, up or down. It's compared with the O at the same site of the perfect film. A film's spectrum would be the mean over all its O. In, Ga and Zn count as bonded to O within 2.65, 2.35 and 2.5 Å, and to H within 2.45, 2.2 and 2.25, and H to O within 1.3.", "film's_making": "The film is modelled by 7 cubic, periodic and stoichiometric cells of 174 atoms, with no surface and no hydrogen of their own. A learned potential cooled each from a melt, at 10 K/ps from 1,900 to 700 K, at no pressure. 1 more of this film's cells was dropped for beginning to crystallise. r²SCAN relaxed the cells to zero pressure, though a cube keeps a shear stress of about 1 GPa, and aged them: it put a vacancy (neutral, and +2) or a proton at each O, or a hydride beside each metal atom, relaxed, undid that and relaxed again, and kept any form that was over 0.04 eV lower with no O–O or metal–metal bond. A wider search can still find lower ones. A sputtered or ALD film isn't made so, and its structure may differ.", "known_errors": "At three sites in r²SCAN with a whole hole, a 3×3×3 mesh in place of the four k-points changed the cross-section by 1% on average, and moved the edge and peaks by at most 0.1 eV, though a faint peak can come or go. No larger cell was tried, and no second code has repeated a spectrum.", "lab_check": "Six measured peaks of crystalline β-Ga₂O₃, In₂O₃ and Mg(OH)₂ were compared with our nearest ones. On the scale that we had fixed beforehand, from the highest peaks of ZnO and MgO, r²SCAN's with a whole hole were 1.0 eV off on average, or 30% of the peaks' spacing, which misses our bar of 15%. That matched different peaks of MgO, so after seeing the spectra we set the scale here on ZnO alone. On it the miss is 0.5 eV (15%) with a whole hole in either functional, which is no fresh test. Half a hole does as well on the oxides, but gives no separate first peak in the hydroxide. The heights weren't checked, and we found no measured spectrum of a film like these or of a defect.", "series": "O K edges: oxygen vacancies in amorphous In–Ga–Zn oxide (In:Ga:Zn = 4:1:1)", "cell": {"name": "cell 4, site 98", "atoms_with_no_defect": "In48 Ga12 Zn12 O102", "side_Å": 13.05, "film's_density_g/cm³": 6.37}, "charge": "0", "metals_about_the_vacant_site_in_the_perfect_film": "In3Zn", "atoms_within_4_Å_of_the_defect_or_described_below,_by_their_numbers_in_this_cell,_xyz_in_Å": "the vacant site: 0.00 0.00 0.00; In 22: 1.00 0.91 -1.01; In 37: -1.73 -0.69 -0.91; Zn 62: 1.18 -1.63 1.05; In 17: -0.86 1.83 1.32; O 102: 0.91 0.99 2.18; O 133: -2.45 0.99 0.25; O 76: -2.04 -1.62 1.36; O 73: -0.56 -1.99 -2.12; O 157: 0.22 3.04 0.01; O 95: 1.40 -2.76 -0.44; O 142: 2.67 1.80 0.17; O 115: 2.60 -0.28 -1.89; Zn 61: 1.50 -1.86 -2.23; O 110: 3.05 -0.84 1.09; O 117: 0.40 1.74 -2.83; O 98: 0.54 -1.84 2.81; Ga 54: 2.75 0.89 1.83; O 130: -1.89 0.87 3.05; O 134: -2.45 0.54 -2.75; Ga 53: -3.10 -0.32 2.18; In 3: 0.11 0.35 3.98", "about_this_form": ["In r²SCAN this form's highest filled level lies over the conduction edge or within 0.3 eV of it, so in a larger cell the band may take its electrons."], "O": "atom 102", "is": "the most changed O within 4 Å", "neighbours_(and_how_many_O_each_metal_has)": "Ga at 1.87 Å (5 O), In at 2.08 Å (6 O), In at 2.14 Å (5 O)", "from_the_defect_Å": 2.56, "in_the_perfect_film": "Ga at 1.85 Å (5 O), In at 2.07 Å (6 O), In at 2.17 Å (6 O)", "moved_from_there_Å": 0.28, "initial-state_shift_in_r²SCAN_eV": 0.28, "of_which_the_change_from_the_perfect_film_eV": 0.29, "absorption_in_the_perfect_film": {"cross-section_in_Mb_at_every_0.5_eV_from_528_eV": {"r²SCAN, whole hole": "0.00 0.00 0.00 0.00 0.00 0.01 0.03 0.06 0.15 0.35 0.66 1.01 1.20 1.02 0.83 0.79 0.74 0.71 0.66 0.64 0.67 0.74 0.73 0.66 0.62 0.58 0.54 0.50 0.44 0.39 0.37 0.34 0.30 0.26 0.25 0.27 0.32 0.33 0.33 0.35 0.33", "r²SCAN, half a hole": "0.00 0.00 0.00 0.00 0.01 0.03 0.05 0.09 0.20 0.35 0.57 0.85 1.00 1.01 0.98 0.93 0.92 0.87 0.79 0.76 0.86 0.90 0.85 0.83 0.80 0.75 0.72 0.66 0.56 0.52 0.49 0.41 0.34 0.30 0.32 0.36 0.36 0.35 0.38 0.37 0.34", "LAK, whole hole": "0.00 0.00 0.00 0.00 0.00 0.01 0.03 0.06 0.14 0.34 0.63 0.97 1.17 1.00 0.83 0.79 0.74 0.69 0.63 0.60 0.63 0.70 0.70 0.64 0.61 0.57 0.53 0.49 0.43 0.38 0.36 0.34 0.30 0.25 0.24 0.26 0.30 0.32 0.32 0.34 0.33"}, "peaks_in_eV_(and_Mb)": {"r²SCAN, whole hole": "534.0 (1.20), 538.7 (0.75)", "r²SCAN, half a hole": "534.2 (1.02), 538.4 (0.91), 547.2 (0.39)", "LAK, whole hole": "534.0 (1.17), 538.7 (0.72)"}, "edge_eV": {"r²SCAN, whole hole": 532.3, "r²SCAN, half a hole": 532.19, "LAK, whole hole": 532.32}, "mean_energy_eV": {"r²SCAN, whole hole": 538.47, "r²SCAN, half a hole": 538.74, "LAK, whole hole": 538.47}}, "absorption_with_the_defect": {"cross-section_in_Mb_at_every_0.5_eV_from_528_eV": {"r²SCAN, whole hole": "0.00 0.00 0.00 0.00 0.00 0.01 0.05 0.10 0.19 0.43 0.75 1.04 1.23 1.01 0.73 0.72 0.76 0.72 0.69 0.65 0.60 0.62 0.62 0.56 0.52 0.53 0.51 0.49 0.45 0.40 0.38 0.36 0.33 0.31 0.31 0.34 0.40 0.41 0.38 0.37 0.37", "r²SCAN, half a hole": "0.00 0.00 0.00 0.00 0.02 0.05 0.08 0.13 0.27 0.47 0.68 0.96 1.10 0.98 0.92 0.92 0.91 0.88 0.85 0.78 0.76 0.79 0.75 0.69 0.68 0.65 0.63 0.62 0.56 0.51 0.47 0.42 0.38 0.36 0.38 0.44 0.46 0.43 0.42 0.42 0.38", "LAK, whole hole": "0.00 0.00 0.00 0.00 0.00 0.02 0.05 0.09 0.18 0.43 0.74 1.03 1.21 0.98 0.72 0.72 0.75 0.69 0.65 0.61 0.57 0.59 0.60 0.54 0.50 0.51 0.50 0.48 0.44 0.39 0.37 0.35 0.33 0.30 0.30 0.33 0.39 0.40 0.37 0.37 0.37"}, "peaks_in_eV_(and_Mb)": {"r²SCAN, whole hole": "534.0 (1.23), 535.9 (0.76), 546.3 (0.42)", "r²SCAN, half a hole": "533.9 (1.10), 545.8 (0.46)", "LAK, whole hole": "534.0 (1.21), 535.8 (0.75), 546.3 (0.41)"}, "edge_eV": {"r²SCAN, whole hole": 532.17, "r²SCAN, half a hole": 531.95, "LAK, whole hole": 532.18}, "mean_energy_eV": {"r²SCAN, whole hole": 538.56, "r²SCAN, half a hole": 538.72, "LAK, whole hole": 538.56}}, "change_from_the_perfect_film_eV": {"edge": {"r²SCAN, whole hole": -0.13, "r²SCAN, half a hole": -0.24, "LAK, whole hole": -0.14}, "mean energy": {"r²SCAN, whole hole": 0.09, "r²SCAN, half a hole": -0.02, "LAK, whole hole": 0.09}}, "run_times": ["r²SCAN ground state, with core levels and field gradients, in VASP, 2 runs (173 to 174 atoms): 580 to 749 s each on 16 vCPUs (AMD EPYC, Intel Xeon).", "r²SCAN single point with a core hole, and its absorption at that density, in VASP, 2 runs (173 to 174 atoms): 2,180 to 2,232 s each on 16 vCPUs (AMD EPYC, Intel Xeon).", "r²SCAN single point with half a core hole, and its absorption at that density, in VASP, 2 runs (173 to 174 atoms): 1,383 to 2,272 s each on 16 vCPUs (AMD EPYC).", "LAK single point with a core hole, and its absorption at that density, in VASP, 2 runs (173 to 174 atoms): 2,007 to 3,223 s each on 16 vCPUs (Intel Xeon).", "LAK ground state, with core levels and field gradients, in VASP, 2 runs (173 to 174 atoms): 736 to 1,029 s each on 16 vCPUs (Intel Xeon)."]}